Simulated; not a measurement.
{"material": "amorphous Al₆₉Zr₁₄Si₁₁Ta₆ oxide", "family": "amorphous high-κ oxides", "design": {"base": "Al", "second": "Zr", "second_percent": 14, "third": "Ta", "third_percent": 6, "fourth": "Si", "fourth_percent": 11, "nitrogen": 0}, "nominal_atomic_percent": {"Al": 25.7, "O": 62.76, "Si": 4.1, "Ta": 2.23, "Zr": 5.21}, "method": "One cell of this glass, which learned potentials quenched from the melt and DFT then relaxed. One cell's values scatter about the glass's. Springs kept the hot anions from pairing. So fast a quench leaves more disorder than a real glass has, and the composition may really crystallise or unmix. VASP then calculated the cells in r²SCAN+rVV10 at one k-point, without spin. A cell counts as relaxed if no force is over 0.15 eV/Å. A learned potential proposes how the ions follow a strain or a field, and directions in which it slides are pinned. That can leave one cell's modulus a fifth too high. The moduli are Voigt's averages, an upper bound. Neighbours are counted within 1.32 times the cation's usual distance to its three nearest anions, and their means are over the cations. The mean bond length averages each kind of bond's median. The formation energy is from the elements' crystals and molecules, whose runs had their own cutoff and k-meshes, with no correction. The electrons' responses are plain r²SCAN's. The spectrum is of independent electrons on a finer mesh, with the empty bands raised by HSE06's shift. Tauc's line is fitted where α is 30,000 to 200,000 per cm, and no gap is given where it ends well below the cells' lowest transitions. The index is at 633 nm, from ε∞ in a finite field, with that spectrum's dispersion.", "check_against_measurements": {"summary": "Against measurements on dense films and bulk glasses of oxides and oxynitrides, this method's mean error, and its root-mean-square error in a change, were: density 1% low and 5% (45 cases); Young's modulus 18% low and 21% (29 cases); index 1% high and 3% (34 cases); dielectric constant κ 3% low and 37% (76 cases); Tauc gap 13% low and 23% (31 cases, and 1 with no value). Over amorphous materials of all sorts, they were 1% high and 2% for 50 bond lengths, and 1% high and 13% for 53 coordination numbers. No formation energy or thermal conductivity was compared.", "properties": {"density": {"bar": "met", "least_change_taken_as_resolved": "12%"}, "Young's modulus": {"bar": "missed, with an error in a change of 21% (23% among films), against a bar of 11% and 64% for predicting no change", "least_change_taken_as_resolved": "26%"}, "refractive index": {"bar": "missed, with an error in a change of 4.1% among films, against a bar of 3.5% and 19% for predicting no change", "least_change_taken_as_resolved": "7%"}, "dielectric constant κ": {"bar": "missed, with an error in a change of 37% (45% among films), against a bar of 15% and 90% for predicting no change", "least_change_taken_as_resolved": "57%"}, "Tauc gap": {"bar": "missed, with an error in a change of 23%, against a bar of 9% and 39% for predicting no change", "least_change_taken_as_resolved": "26%"}, "mean bond length": {"bar": "missed, with an error in a change of 2.7% among films, against a bar of 2% and 22% for predicting no change", "least_change_taken_as_resolved": "4%"}, "mean coordination number": {"bar": "missed, with an error in a change of 13% (15% among films), against a bar of 10% and 69% for predicting no change", "least_change_taken_as_resolved": "17%"}}}, "atoms_in_the_cell": {"Al": 26, "O": 62, "Si": 4, "Ta": 2, "Zr": 5}, "density_g_per_cm3": 3.785, "youngs_modulus_gpa": 137.151, "mean_coordination": 4.73, "mean_bond_length_angstrom": 1.854, "formation_energy_ev_per_atom": -3.229, "static_dielectric_constant": 9.469, "refractive_index": 1.755, "tauc_gap_ev": 5.758, "bulk_modulus_gpa": 105.27, "shear_modulus_gpa": 53.455, "electronic_dielectric_constant": 3.018, "hse06_gap_between_levels_at_gamma_ev": 5.685, "failures": [], "structure_from_the_learned_potential": {"cubic_cell_side_angstrom": 10.484, "positions_angstrom": {"Al": [[8.649, 7.322, 8.895], [8.857, 4.863, 0.35], [3.026, 3.341, 1.458], [1.591, 2.977, 6.95], [3.282, 5.734, 7.929], [3.285, 5.846, 0.441], [9.901, 7.48, 2.165], [0.599, 10.424, 3.95], [0.668, 5.254, 2.226], [3.948, 8.494, 7.815], [4.027, 7.066, 5.062], [2.495, 2.109, 4.537], [0.94, 9.028, 6.69], [0.205, 2.251, 0.761], [7.492, 9.004, 1.11], [0.17, 9.937, 0.922], [8.372, 5.059, 7.53], [5.765, 4.052, 8.369], [10.457, 3.138, 3.82], [7.991, 2.285, 9.867], [3.47, 9.878, 4.915], [8.377, 1.475, 2.438], [6.152, 9.379, 9.13], [2.375, 8.291, 2.31], [4.8, 8.53, 0.821], [3.219, 0.799, 0.496]], "O": [[9.279, 8.822, 1.175], [1.398, 8.643, 0.268], [7.744, 8.736, 5.873], [9.836, 4.786, 6.732], [3.687, 9.853, 1.52], [3.928, 9.882, 6.638], [9.442, 3.251, 10.322], [7.278, 1.225, 5.73], [8.569, 7.376, 3.264], [2.09, 8.683, 8.122], [0.513, 2.141, 7.962], [7.456, 10.401, 2.686], [7.076, 3.963, 7.142], [5.222, 4.96, 2.903], [7.48, 4.939, 1.513], [5.823, 0.415, 8.317], [3.213, 0.673, 9.247], [3.613, 7.292, 1.358], [1.189, 3.357, 5.269], [0.317, 0.58, 9.991], [9.854, 0.952, 1.676], [7.427, 1.966, 1.031], [9.42, 10.227, 4.366], [0.997, 1.6, 3.741], [3.628, 0.836, 3.924], [9.909, 5.995, 1.144], [0.168, 3.491, 2.057], [1.989, 2.044, 0.826], [5.803, 8.338, 7.538], [0.625, 7.445, 6.046], [4.277, 4.348, 0.51], [5.651, 9.892, 4.32], [7.826, 6.757, 7.282], [4.536, 8.577, 9.529], [4.849, 5.493, 8.558], [5.843, 7.019, 5.178], [8.756, 2.529, 3.825], [3.172, 3.339, 3.299], [4.996, 3.672, 5.212], [7.607, 8.487, 9.683], [3.408, 8.33, 3.995], [6.071, 9.967, 0.522], [10.297, 10.077, 7.477], [2.111, 4.647, 7.275], [0.048, 5.024, 3.892], [3.237, 5.591, 4.584], [8.596, 1.157, 8.742], [6.275, 7.8, 1.713], [6.665, 3.461, 9.764], [4.578, 2.865, 8.003], [10.362, 7.525, 8.905], [8.476, 5.578, 9.27], [2.868, 1.847, 6.333], [1.088, 7.061, 2.622], [7.594, 4.953, 4.521], [2.428, 6.491, 9.422], [2.109, 4.885, 1.306], [1.655, 9.887, 5.283], [6.183, 2.322, 3.178], [1.125, 9.621, 2.479], [3.552, 7.082, 6.773], [4.413, 1.935, 1.251]], "Si": [[1.378, 7.845, 9.353], [10.173, 0.845, 8.469], [6.727, 7.635, 6.437], [4.194, 4.404, 4.037]], "Ta": [[7.589, 10.198, 4.755], [4.181, 1.103, 7.756]], "Zr": [[5.998, 3.518, 1.329], [5.326, 0.528, 2.634], [6.98, 3.188, 5.063], [0.786, 5.553, 5.689], [7.019, 6.244, 3.152]]}}, "structure_relaxed_by_dft": {"cubic_cell_side_angstrom": 10.48, "positions_angstrom": {"Al": [[8.643, 7.311, 8.889], [8.859, 4.86, 0.356], [3.022, 3.345, 1.454], [1.598, 2.984, 6.946], [3.284, 5.733, 7.93], [3.276, 5.851, 0.443], [9.897, 7.488, 2.177], [0.607, 10.418, 3.95], [0.664, 5.253, 2.231], [3.951, 8.494, 7.817], [4.015, 7.056, 5.07], [2.497, 2.105, 4.534], [0.957, 9.034, 6.675], [0.198, 2.248, 0.757], [7.49, 8.997, 1.105], [0.174, 9.933, 0.919], [8.378, 5.048, 7.527], [5.759, 4.05, 8.36], [10.46, 3.135, 3.819], [7.977, 2.275, 9.855], [3.518, 9.876, 4.906], [8.375, 1.473, 2.436], [6.155, 9.374, 9.129], [2.378, 8.284, 2.336], [4.794, 8.528, 0.826], [3.207, 0.795, 0.496]], "O": [[9.274, 8.823, 1.179], [1.388, 8.647, 0.259], [7.742, 8.717, 5.862], [9.842, 4.782, 6.724], [3.688, 9.853, 1.528], [3.94, 9.88, 6.639], [9.428, 3.242, 10.322], [7.249, 1.217, 5.725], [8.557, 7.396, 3.27], [2.093, 8.681, 8.11], [0.508, 2.15, 7.949], [7.449, 10.401, 2.691], [7.073, 3.956, 7.137], [5.218, 4.968, 2.903], [7.48, 4.939, 1.515], [5.818, 0.424, 8.333], [3.195, 0.646, 9.248], [3.601, 7.296, 1.365], [1.203, 3.353, 5.261], [0.302, 0.588, 9.988], [9.854, 0.948, 1.682], [7.421, 1.961, 1.03], [9.427, 10.225, 4.378], [1.0, 1.598, 3.736], [3.643, 0.845, 3.923], [9.898, 6.002, 1.156], [0.161, 3.49, 2.053], [1.983, 2.053, 0.811], [5.806, 8.344, 7.538], [0.646, 7.451, 6.027], [4.273, 4.356, 0.511], [5.634, 9.865, 4.309], [7.816, 6.739, 7.284], [4.538, 8.569, 9.531], [4.858, 5.5, 8.551], [5.829, 7.002, 5.183], [8.753, 2.523, 3.826], [3.17, 3.338, 3.292], [4.995, 3.663, 5.21], [7.609, 8.482, 9.681], [3.404, 8.32, 3.996], [6.067, 9.963, 0.526], [10.307, 10.074, 7.468], [2.119, 4.65, 7.27], [0.044, 5.016, 3.892], [3.225, 5.585, 4.588], [8.588, 1.155, 8.724], [6.269, 7.795, 1.713], [6.657, 3.458, 9.758], [4.55, 2.873, 8.037], [10.356, 7.512, 8.89], [8.483, 5.566, 9.267], [2.873, 1.85, 6.33], [1.084, 7.059, 2.638], [7.596, 4.956, 4.514], [2.425, 6.489, 9.417], [2.102, 4.891, 1.306], [1.683, 9.888, 5.272], [6.18, 2.336, 3.167], [1.129, 9.615, 2.478], [3.553, 7.08, 6.778], [4.404, 1.937, 1.242]], "Si": [[1.375, 7.844, 9.342], [10.171, 0.849, 8.458], [6.722, 7.623, 6.438], [4.191, 4.401, 4.034]], "Ta": [[7.588, 10.184, 4.748], [4.172, 1.103, 7.764]], "Zr": [[5.997, 3.527, 1.32], [5.324, 0.541, 2.624], [6.987, 3.184, 5.059], [0.801, 5.556, 5.678], [7.011, 6.251, 3.154]]}}, "run_times": ["melt and quench on the learned potential PET-MAD-S 1.6 (with VASP's single points, to correct its pressure), 6 runs (99 to 102 atoms): 5,661 to 11,420 s each on 4 vCPUs (AMD EPYC, Intel Xeon).", "r²SCAN+rVV10 relaxation in VASP, 6 runs (99 to 102 atoms): 194 to 878 s each on 16 vCPUs (AMD EPYC, Intel Xeon).", "r²SCAN response to a field in VASP, 4 runs (99 to 102 atoms): 740 to 1,770 s each on 16 vCPUs (AMD EPYC, Intel Xeon).", "r²SCAN+rVV10 force constants in VASP, 4 runs (99 to 102 atoms): 330 to 598 s each on 16 vCPUs (AMD EPYC, Intel Xeon).", "r²SCAN+rVV10 elastic constants in VASP, 6 runs (99 to 102 atoms): 740 to 987 s each on 16 vCPUs (AMD EPYC, Intel Xeon).", "HSE06 levels in VASP, 4 runs (99 to 102 atoms): 170 to 250 s each on 16 vCPUs (AMD EPYC, Intel Xeon).", "r²SCAN optical spectrum in VASP, 4 runs (99 to 102 atoms): 388 to 690 s each on 16 vCPUs (AMD EPYC, Intel Xeon)."]}